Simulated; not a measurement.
{"formula": "PtGaTaO6", "space_group": "P4_2nm", "property": "surface energy and band edges", "of": {"face": "(1 0 0)", "termination": "3 O, with PtGaTa at 0.90 Å beneath it as cut"}, "method": {"name": "r²SCAN on a slab, with HSE06 for the band edges that are marked so", "program": "dft", "known_error": "In our tests on ten faces, ionisation energies were on average 0.4 eV off in HSE06 and 0.8 in r²SCAN, and up to 1.1 and 1.7 too low (MgO), and seven faces' affinities 0.3 and 0.4 eV off on average, and up to 0.9 and 1.2; the surface energy is untested."}, "notes": ["The band edges are the crystal's own, and leave out the face's states in the gap.", "The cut breaks 4.7 Ga–O (1.97 Å), 4.7 Pt–O (2.00 Å) and 4.7 Ta–O (2.01 Å) bonds per nm², for the two new faces together.", "The slab is bare and stoichiometric. A learned potential (PET-OMat) chose its cut and starting positions, from which r²SCAN relaxed it, with its middle held. A reconstruction may have been missed.", "The values leave out spin–orbit coupling.", "The remaining notes are on the crystal's structure and ground state.", "In our tests on compounds of Rh, Ir, Pd, Pt or Au with oxygen or a halogen, the gap in r²SCAN was typically 30 to 50% narrower than HSE06's, which may itself be too wide."], "structure": {"cell": {"a": 4.619, "c": 9.177}, "sites": [["Pt", "2a", 0, 0, 0], ["Ga", "2a", 0, 0, 0.3332], ["Ta", "2a", 0, 0, 0.6669], ["O", "4c", 0.1928, 0.1928, 0.169], ["O", "4c", 0.1939, 0.1939, 0.5015], ["O", "4c", 0.1982, 0.1982, 0.829]], "relaxed_in": "r²SCAN", "starting_structure": "a calculated one from the Alexandria database", "slab": {"atoms": 90, "thickness_A": 23.1, "surface_cell": {"a": 4.62, "b": 9.18, "gamma": 90.0}}}, "values": {"surface_energy_J_per_m2": 1.59, "ionisation_energy_eV": 7.7, "electron_affinity_eV": 6.18, "ionisation_energy_hse06_eV": 8.65, "electron_affinity_hse06_eV": 5.86, "gap_at_face_eV": 0.84, "filled_surface_states_above_valence_top_eV": 0.33, "empty_surface_states_below_conduction_bottom_eV": 0.35, "tensile_surface_stress_averaged_over_directions_N_per_m": 1.4, "outer_atoms_move_out_from_slab_middle_A": {"O": 0.1}}, "ground_state": {"method": "r²SCAN", "program": "dft", "energy_above_hull_meV_per_atom": 27, "magnetic_order": "none"}, "run_times": {"this_property": ["The learned potential PET-OMat, first guess at the structure, which DFT may not use (18 atoms): 15 s on 4 vCPUs (AMD EPYC).", "The learned potential PET-OMat, screening and relaxations of candidate slabs, 4 runs (at most 128 atoms): from 2.0 min (1 face) to 7.8 min (13 faces) on 16 vCPUs, summing to 15 min.", "r²SCAN relaxation in a fixed cell, 5 runs (cell with vacuum): from 48 s (54 atoms, 8 k-points, 7 steps) to 5.7 min (108 atoms, 24 k-points, 7 steps) on 16 vCPUs (Intel Xeon), summing to 13 min.", "r²SCAN single point, 13 runs: from 10 s (54 atoms, 8 k-points, cell with vacuum) to 7.1 min (90 atoms, 72 k-points, cell with vacuum) on 16 vCPUs, summing to 30 min.", "r²SCAN single point, 3 runs (18 atoms): from 22 s (75 k-points) to 48 s (224 k-points) on 4 vCPUs (Intel Xeon), summing to 95 s.", "r²SCAN single point with band energies, 2 runs (cell with vacuum): 3.9 min (90 atoms, 28 k-points, bands at 22 k-points) and 8.1 min (108 atoms, 54 k-points, bands at 14 k-points) on 16 vCPUs (Intel Xeon).", "r²SCAN single point with band energies (18 atoms, 75 k-points, bands at 1 k-point): 22 s on 4 vCPUs (Intel Xeon).", "HSE06 single point with band energies (18 atoms, 75 k-points, bands at 5 k-points): 59 s on 16 vCPUs (Intel Xeon).", "HSE06 single point, 2 runs (cell with vacuum): 2.4 min (54 atoms, 8 k-points) and 12 min (72 atoms, 12 k-points) on 16 vCPUs (Intel Xeon).", "Together these used 23 vCPU-hours.", "These runs were for 4 cuts of its faces together."]}}